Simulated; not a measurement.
{"formula": "Rb3ZnB5O10", "space_group": "P2_1/c", "property": "band gap", "method": {"name": "HSE06, without phonons or spin–orbit coupling, but for the values that name the coupling", "program": "dft"}, "notes": ["Coordinates of k are in the reciprocal axes of the conventional cell."], "values": {"band_gap_eV": 6.04, "gap_type": "indirect", "valence_top_at": "zone-boundary point k = (0.5, 0.5, 0)", "conduction_bottom_at": "Γ", "least_direct_gap_eV": 6.08, "least_direct_gap_at": "Γ", "band_gap_with_spin_orbit_eV": 6.04}, "structure": {"cell": {"a": 10.431, "b": 9.367, "c": 13.506, "beta": 122.85}, "sites": [["Rb", "4e", 0.0135, 0.1246, 0.3422], ["Rb", "4e", 0.3091, 0.5697, 0.8025], ["Rb", "4e", 0.4455, 0.1679, 0.8908], ["Zn", "4e", 0.3297, 0.1928, 0.0725], ["B", "4e", 0.0855, 0.1867, 0.1095], ["B", "4e", 0.1364, 0.5373, 0.4383], ["B", "4e", 0.1788, 0.7187, 0.0281], ["B", "4e", 0.3264, 0.0047, 0.5515], ["B", "4e", 0.3743, 0.6178, 0.2281], ["O", "4e", 0.0216, 0.0679, 0.1323], ["O", "4e", 0.0123, 0.7108, 0.9667], ["O", "4e", 0.1871, 0.0894, 0.9269], ["O", "4e", 0.2383, 0.1945, 0.1649], ["O", "4e", 0.2309, 0.6426, 0.5132], ["O", "4e", 0.2313, 0.6042, 0.9827], ["O", "4e", 0.2456, 0.6973, 0.1556], ["O", "4e", 0.3414, 0.1234, 0.5032], ["O", "4e", 0.4132, 0.5126, 0.1747], ["O", "4e", 0.4572, 0.6349, 0.3453]], "relaxed_in": "r²SCAN", "starting_structure": "a calculated one from the Materials Project"}, "ground_state": {"method": "r²SCAN", "program": "dft", "energy_above_hull_meV_per_atom": 0, "band_gap_eV": 4.85, "magnetic_order": "none"}, "notes_on_the_results": {"notes": ["Spin–orbit coupling doesn't change the gap in r²SCAN on this structure, and so is taken not to change HSE06's."], "on_the_method": {"known_error": "In our tests on 19 crystals other than halides to which it gave over 6 eV, HSE06 missed the measured gap, mostly an edge of absorption, by 0.65 eV on average, and was usually too narrow."}}, "run_times": {"this_property": ["HSE06 single point with band energies (76 atoms, 6 k-points, bands at 7 k-points): 58 s on 32 vCPUs (AMD EPYC).", "r²SCAN+SOC single point with band energies (76 atoms, 12 k-points, with a search for the band edges over many further k-points): 94 s on 16 vCPUs (AMD EPYC).", "Together these used 56 vCPU-minutes.", "Of these, the runs added for a study of the band edges with spin–orbit coupling (methods run: r²SCAN+SOC) used 25 vCPU-minutes.", "A calculation may also rest on runs that weren't added for it."]}}